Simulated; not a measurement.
{"formula": "Cu3(TeO3)2Cl2", "space_group": "C2/m", "property": "altermagnetism and spin splitting", "method": {"name": "r²SCAN+U+rVV10 (U = 3 eV on Cu)", "program": "dft", "known_error": "Its classing of a given order agreed with a second analysis for all 137 antiferromagnets in our tests, so it is as sure as the calculated order and structure."}, "notes": ["The values leave out spin–orbit coupling.", "The remaining notes are on the crystal's structure and ground state.", "In our tests on ten oxides and oxychlorides of divalent Cu, the gap in r²SCAN with a U missed measured ones by 0.4 eV on average, and was from 1.0 too narrow to 0.4 too wide.", "r²SCAN+U+rVV10 can choose the wrong magnetic order, or give one to a crystal that really has none."], "values": {"is_altermagnet": false, "largest_spin_moment_within_a_sphere_μB": 0.7}, "structure": {"cell": {"a": 9.268, "b": 6.249, "c": 7.813, "beta": 108.12}, "sites": [["Cu", "2a", 0, 0, 0], ["Cu", "4i", 0.4169, 0, 0.1483], ["Te", "4i", 0.1619, 0, 0.7252], ["Cl", "4i", 0.291, 0, 0.3596], ["O", "4i", 0.3611, 0, 0.8681], ["O", "8j", 0.0814, 0.1958, 0.8598]], "relaxed_in": "r²SCAN+U+rVV10 (U = 3 eV on Cu)", "starting_structure": "a calculated one, made by putting other elements into a structure from the Materials Project or the Crystallography Open Database and relaxing it with the learned potential PET-OMat"}, "ground_state": {"method": "r²SCAN+U+rVV10", "program": "dft", "energy_above_hull_meV_per_atom": 21, "magnetic_order": "antiferromagnetic"}, "notes_on_the_results": {"notes": ["In the calculated order, spins are parallel out to 3.16 Å, and opposed in all of the Cu1–Cu2 pairs at 3.50 Å and in none at 3.67 Å. An element's sites are numbered as they come in the structure. The real crystal's pattern can be another.", "It isn't an altermagnet, since a translation takes one spin's atoms to the other's, which makes the two spins' bands the same at every k-point. None of the orders that were searched is one."]}}